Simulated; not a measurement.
{"formula": "Ca2Bi4Sb", "space_group": "I4/mmm", "property": "Mössbauer parameters", "of": {"nucleus": "121Sb"}, "method": {"name": "r²SCAN+rVV10", "program": "dft", "known_error": "In our tests its isomer shifts missed 16 measured ones by 0.5 mm/s on average, and its quadrupole couplings missed 83 measured ones of various elements, three of them Sb's, by 10% in the median."}, "notes": ["The parameters are for atoms at rest. Velocities are for the γ ray of 37.13 keV. The coupling is eQVzz, for the ground level's tabulated quadrupole moment Q of −543 mb (Stone, IAEA, INDC(NDS)-0833, 2021).", "The isomer shift is against InSb, from the density at the nucleus by a straight line that is fitted to the measured shifts of 16 sites. In our tests that line put InSb itself at +0.47 mm/s, and not at zero. How well it ranks similar crystals hasn't been tested.", "Spin–orbit coupling is left out, which can move the gradients at and beside Bi and Sb. In our tests it moved some heavy elements' by next to nothing, and Bi's in Bi₂Se₃ by over half."], "values": {"sites": {"Sb": {"isomer_shift_mm_per_s": -2.83, "quadrupole_coupling_mm_per_s": -6.25, "Vzz_1e21_V_per_m2": 14.3, "asymmetry": 0.0, "Vzz_axis": "along c"}}}, "structure": {"cell": {"a": 6.769, "c": 9.701}, "sites": [["Ca", "4c", 0, 0.5, 0], ["Bi", "8f", 0.25, 0.25, 0.25], ["Sb", "2a", 0, 0, 0]], "relaxed_in": "r²SCAN+rVV10", "starting_structure": "a calculated one from the Alexandria database"}, "ground_state": {"method": "r²SCAN+rVV10", "program": "dft", "energy_above_hull_meV_per_atom": 129, "magnetic_order": "none"}, "notes_on_the_results": {"notes": ["By Löwdin's projections, Sb's valence shell holds 1.79 s and 3.34 p electrons, of which the p orbital along the axis of Vzz holds 1.00 electrons, and the two across it 1.17 each on average. These counts move charge from anions to cations, so they compare only between sites with like neighbours, and to about 0.03 electron. In our tests an imbalance of under 0.2 electron followed the gradient poorly. In a few test crystals an s electron was worth about −19 mm/s of shift, and a p electron +1.", "The remaining notes are on the crystal's structure and ground state.", "The crystal's relaxation began in space group Fmmm with 7 atoms in the primitive cell, and ended within 0.03 Å of the higher symmetry of space group I4/mmm."]}, "run_times": {"this_property": ["r²SCAN+rVV10 single point with electric field gradients, 2 runs (7 atoms): 10 s (12×12×12 k-mesh) and 20 s (10×10×10 k-mesh) on 16 vCPUs.", "r²SCAN+rVV10 single point (7 atoms, 432 k-points): 60 s on 4 vCPUs (Intel Xeon).", "Together these used 12 vCPU-minutes."]}}